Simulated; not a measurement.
{"formula": "Ga7AlAs8", "space_group": "F-43m", "property": "a dopant's or impurity's charge states, levels and formation energy", "of": {"defect": "Co on Al's site"}, "series": ["Guests on Al's site in Ga7AlAs8 (F-43m)", "Co on Al's site in different crystals"], "results": {"r²SCAN": {"method": {"name": "r²SCAN supercell at one k-point, searched from several starting structures in PBEsol, corrected for its size, and set against HSE06's band edges, with the energies of the states that are stable or nearly so from a larger supercell of 128 atoms at four k-points", "program": "VASP 6.6.1 for the supercells and the alignment of the band edges, and our DFT code for the host's permittivities, gap in HSE06 and competing phases, with our own scripts for the search, the relaxations and the size correction", "known_error": "As it's run here, against 45 measured levels of 3d metals on a site (19 in Si or Ge), this method was 0.21 eV off on average, or 17% of the gap (101% at worst), and mostly too high, where guessing mid-gap is 24% off. Any that it didn't find in the gap (8) count as at its edge. That missed our pass mark, since it often mistook the change from one guest to another. As it's run here, 30 levels of 3d metals were 0.19 eV from measured ones on average, or 22% of their mean depth, and mostly too high. Any that it didn't find in the gap (1) count as at its edge. The tests of the method as it's run here weren't blind: the calculation, and our rules for which values count, were refined after results on those cases had been seen, though nothing was fitted to them. With earlier builds and no larger supercell, a blind test passed our mark on 28 levels of Ti to Cu, nearly all in tetrahedral semiconductors, whose depths were 0.18 eV from measured ones on average (21% of the mean depth), though both in gaps of over 3.5 eV were 0.8 eV too high. Formation energies were checked only for 8 interstitial 3d metals in Si, and were 0.43 eV (16%) from measured ones on average, and mostly too low.", "formation_energies": "They are VASP's, all lowered by 0.01 eV, which is our DFT code's difference from it on single points at a charge of −1, each with its own elements. That is because VASP's PAW files here are lighter."}, "values": {"host_band_gap_in_HSE06_eV": 1.48, "stable_charges": [0, -1], "transition_levels": [{"charges": "0/-1", "above_valence_band_eV": 0.21, "below_conduction_band_eV": 1.27}], "formation_energy_with_fermi_level_at_valence_band_top_eV": {"0": 1.42, "-1": 1.63, "-2": 3.3}, "formation_energy_with_fermi_level_in_mid_gap_eV": 0.89, "growth_for_these_energies": {"favours_the_defect": "most", "chemical_potentials_from_elements_at_0_K_eV": {"Co": -0.19, "Al": -0.92}, "in_equilibrium_with": ["solid CoAs₂ from the Materials Project", "solid CoAl from the Materials Project", "solid AlAs from the Materials Project"]}, "unpaired_electrons": {"0": 2, "-1": 3}}, "bader_charges": {"method": "Bader's partition of r²SCAN's density in our DFT code, on VASP's structures and spins, in units of e. They are usually much smaller than formal charges.", "by_the_cell's_charge": {"0": {"guest": 0.49, "atom_that_it_replaces": 2.1, "nearest_neighbours": [{"element": "As", "count": 4, "mean_charge": -0.69, "in_the_perfect_crystal": -1.11}]}, "−1": {"guest": 0.53, "atom_that_it_replaces": 2.1, "nearest_neighbours": [{"element": "As", "count": 4, "mean_charge": -0.74, "in_the_perfect_crystal": -1.11}]}}}, "second_code": {"method": "Our DFT code repeated the stable states in r²SCAN as single points on VASP's structures and spins, with its own PAW files and its own energies of the elements. It then searched each for a lower electronic state, with the spin free and the atoms held. The structures, the band edges, any change in a larger supercell and any hydrogen-like estimate are taken from the first calculation, so those aren't checked.", "levels_above_valence_band": {"(0/−1)": {"VASP_eV": 0.21, "dft_eV": 0.2, "difference_as_percent_of_the_gap": -0.7}}, "formation_energy_from_the_elements_in_mid_gap": {"VASP_eV": 1.62, "dft_eV": 1.62, "difference_as_percent": -0.6}, "search_by_charge": {"0": "It found no state more than 0.05 eV lower.", "−1": "It found no state more than 0.05 eV lower."}}}, "HSE06": {"method": {"name": "HSE06 supercell at one k-point, with the atoms relaxed from where r²SCAN left them after a search in PBEsol, and corrected for its size, with r²SCAN's changes of energy in a larger supercell of 128 atoms at four k-points", "program": "Our DFT code, after the semilocal runs in VASP 6.6.1, with our own scripts for the search, the relaxations and the size correction", "known_error": "As it's run here, against 45 measured levels of 3d metals on a site (19 in Si or Ge), this method was 0.18 eV off on average, or 16% of the gap (101% at worst), where guessing mid-gap is 24% off. Any that it didn't find in the gap (7) count as at its edge. That missed our pass mark, since it often mistook the change from one guest to another. As it's run here, 30 levels of 3d metals were 0.18 eV from measured ones on average, or 21% of their mean depth. Any that it didn't find in the gap (5) count as at its edge. The tests of the method as it's run here weren't blind: the calculation, and our rules for which values count, were refined after results on those cases had been seen, though nothing was fitted to them."}, "values": {"host_band_gap_eV": 1.48, "stable_charges": [0, -1], "transition_levels": [{"charges": "0/-1", "above_valence_band_eV": 0.18, "below_conduction_band_eV": 1.3, "doubt": "Its hole may be widely spread, which in so small a cell makes it too deep"}]}}, "DD-RSH-CAM": {"method": {"name": "DD-RSH-CAM supercell at one k-point, with the atoms relaxed from where r²SCAN left them after a search in PBEsol, and corrected for its size, with r²SCAN's changes of energy in a larger supercell of 128 atoms at four k-points", "program": "Our DFT code, after the semilocal runs in VASP 6.6.1, with our own scripts for the search, the relaxations and the size correction", "known_error": "As it's run here, against 42 measured levels of 3d metals on a site (19 in Si or Ge), this method was 0.23 eV off on average, or 19% of the gap (89% at worst), where guessing mid-gap is 24% off. Any that it didn't find in the gap (7) count as at its edge. That missed our pass mark, since it often mistook the change from one guest to another. It gave no value for 3 more. As it's run here, 27 levels of 3d metals were 0.44 eV from measured ones on average, or 51% of their mean depth. We count that as a miss. Any that it didn't find in the gap (7) count as at its edge. It gave no value for 3 more, which may be the harder ones. The tests of the method as it's run here weren't blind: the calculation, and our rules for which values count, were refined after results on those cases had been seen, though nothing was fitted to them."}, "values": {"host_band_gap_eV": 1.71, "stable_charges": [0, -1], "further_charges_may_be_stable": true, "transition_levels": [{"charges": "0/-1", "above_valence_band_eV": null, "below_conduction_band_eV": null}]}}}, "agreement": "The functionals r²SCAN, HSE06 and DD-RSH-CAM agree that this defect can turn negative (an acceptor level), and that it is stable at a charge of 0 and −1. A level counts here however deep it is, and needn't dope the crystal. Further charges may be stable in DD-RSH-CAM. The one level that can be compared is (0/−1): r²SCAN and HSE06 put it 14% and 12% of the way up their gaps, and differ by 2% of the gap. Levels that aren't settled in DD-RSH-CAM are left out of this comparison, and may differ more. These results aren't independent: the hybrids start from r²SCAN's structures and spins, or from each other's, and try no other charge, and r²SCAN takes HSE06's band edges.", "formation_energy_from_the_elements_in_mid_gap": {"about": "The guest comes from its element at 0 K, and any atom that it replaces returns to its own, so no compound limits their chemical potentials. The Fermi level is in the middle of HSE06's gap, and each method has its own lowest charge there. The elements have r²SCAN's structures and magnetic orders in each method, but for weak moments and moves worth under 0.05 eV, and any change that r²SCAN found in a larger supercell is added in each. Unless it's noted otherwise, the r²SCAN and rev-vdW-DF2 values are VASP's, shifted by our DFT code's difference from it on single points in r²SCAN. The HSE06 value comes from the same code and supercells as its levels, with no dispersion forces. The rev-vdW-DF2 value comes from single points in VASP on r²SCAN's structures and spins, at each charge within 0.5 eV of the lowest in r²SCAN. HSE06's and rev-vdW-DF2's formation energies haven't been checked against measurements. HSE06's value rests on elemental Co, and a hybrid is poorly suited to a magnetic metal.", "r²SCAN": {"program": "VASP, shifted towards our DFT code", "charge": -1, "energy_eV": 1.62}, "HSE06": {"program": "our DFT code", "charge": -1, "energy_eV": 0.93, "by_charge_with_fermi_level_at_valence_band_top_eV": {"0": 1.49, "−1": 1.67}}, "rev-vdW-DF2": {"program": "VASP, shifted towards our DFT code", "charge": -1, "energy_eV": 1.87}, "agreement": {"on_the_sign": "they agree", "spread_eV": 0.94, "spread_as_percent_of_the_mean_size": 64}}, "explaining_quantities": {"about": "These are for the first supercell, and the charges that came out stable, except those whose energy is only an estimate. Each functional relaxes from the last one's structure, and stops once it's predicted to gain under 8 meV more (16 in r²SCAN, after its first step), so distances may be a few hundredths of an Å off its own minimum, or still the last one's. One k-point can split bonds that should be equal, by as much as 6% for a soft centre in a narrow gap, and so a splitting of that size doesn't show a real distortion. A guest's move off its site may be false too. Orbitals are Kohn–Sham ones at the supercell's one k-point, which misses the band edges, and count from that functional's own valence-band top with no correction for the cell's charge, so they aren't transition levels. The nearest atoms needn't all be bonded.", "host_band_edges_on_r²SCAN's_structure_with_the_mean_potentials_aligned": {"r²SCAN": {"valence_band_top_eV": 0.0, "conduction_band_bottom_eV": 1.06}, "HSE06": {"valence_band_top_eV": -0.17, "conduction_band_bottom_eV": 1.31}}, "host_static_permittivity_in_r²SCAN_principal_values": [13.1, 13.1, 13.1], "r²SCAN": {"moments_and_shares": "within VASP's atomic spheres", "nearest_atoms_of_the_replaced_atom_Å": {"As": [2.45, 2.45, 2.45, 2.45]}, "by_charge": {"0": {"nearest_atoms_Å": {"As": [2.34, 2.34, 2.35, 2.35]}, "guest_off_its_site_Å": 0.03, "largest_move_of_a_host_atom_Å": 0.13, "the_cell's_moment_μB": 2, "moment_on_the_guest_μB": 1.97, "highest_filled_orbital": {"eV": 0.05, "percent_on_the_guest": 14}, "lowest_empty_orbital": {"eV": 0.16, "percent_on_the_guest": 16}}, "-1": {"nearest_atoms_Å": {"As": [2.36, 2.37, 2.37, 2.37]}, "guest_off_its_site_Å": 0.03, "largest_move_of_a_host_atom_Å": 0.11, "the_cell's_moment_μB": 3, "moment_on_the_guest_μB": 2.2, "highest_filled_orbital": {"eV": 0.08, "percent_on_the_guest": 14}, "lowest_empty_orbital": {"eV": 1.31, "percent_on_the_guest": 66}}}}, "HSE06": {"moments_and_shares": "Hirshfeld's and Voronoi's, in our DFT code", "nearest_atoms_of_the_replaced_atom_Å": {"As": [2.45, 2.45, 2.45, 2.45]}, "by_charge": {"0": {"nearest_atoms_Å": {"As": [2.39, 2.39, 2.4, 2.41]}, "guest_off_its_site_Å": 0.02, "largest_move_of_a_host_atom_Å": 0.07, "the_cell's_moment_μB": 2, "moment_on_the_guest_μB": 2.41, "highest_filled_orbital": {"eV": -0.07, "percent_on_the_guest": 4}, "lowest_empty_orbital": {"eV": 0.22, "percent_on_the_guest": 6}}, "-1": {"nearest_atoms_Å": {"As": [2.41, 2.41, 2.41, 2.42]}, "guest_off_its_site_Å": 0.02, "largest_move_of_a_host_atom_Å": 0.05, "the_cell's_moment_μB": 3, "moment_on_the_guest_μB": 2.5, "highest_filled_orbital": {"eV": -0.04, "percent_on_the_guest": 4}, "lowest_empty_orbital": {"eV": 1.99, "percent_on_the_guest": 9}}}}, "DD-RSH-CAM": {"moments_and_shares": "Hirshfeld's and Voronoi's, in our DFT code", "nearest_atoms_of_the_replaced_atom_Å": {"As": [2.44, 2.44, 2.44, 2.44]}, "by_charge": {"-1": {"is_settled": false, "nearest_atoms_Å": {"As": [2.46, 2.46, 2.46, 2.46]}, "guest_off_its_site_Å": 0.02, "largest_move_of_a_host_atom_Å": 0.03, "the_cell's_moment_μB": 3, "moment_on_the_guest_μB": 2.79, "highest_filled_orbital": {"eV": -0.08, "percent_on_the_guest": 3}, "lowest_empty_orbital": {"eV": 2.14, "percent_on_the_guest": 1}}}}}, "structure": {"host": {"relaxed_in": "r²SCAN", "relaxed_by": "our DFT code", "cell": {"a": 11.34}, "sites": [["Ga", "4a", 0, 0, 0], ["Ga", "24g", 0.0002, 0.25, 0.25], ["Al", "4b", 0.5, 0.5, 0.5], ["As", "16e", 0.3751, 0.3751, 0.3751], ["As", "16e", 0.875, 0.875, 0.875]], "starting_structure": "an ordered model of a disordered alloy, made by putting other elements into a structure from the Materials Project or the Crystallography Open Database and relaxing it with the learned potential PET-OMat"}, "defect_in_r²SCAN": {"supercell_vectors_Å": [[0.0, 11.34, 0.0], [-11.34, 0.0, 0.0], [0.0, 0.0, 11.34]], "the_16_nearest_atoms_from_the_guest_by_charge_Å": {"0": [["As", -1.37, 1.37, 1.31], ["As", 1.37, -1.37, 1.31], ["As", -1.35, -1.35, -1.37], ["As", 1.35, 1.35, -1.37], ["Ga", -2.81, 0.04, 2.79], ["Ga", 0.04, -2.81, 2.79], ["Ga", 0.02, 2.84, 2.77], ["Ga", 2.84, 0.02, 2.77], ["Ga", 0.04, -2.78, -2.83], ["Ga", -2.78, 0.04, -2.83], ["Ga", -2.81, -2.81, -0.02], ["Ga", 0.04, 2.83, -2.83], ["Ga", 2.85, -2.81, -0.02], ["Ga", -2.81, 2.85, -0.02], ["Ga", 2.83, 0.04, -2.83], ["Ga", 2.84, 2.83, -0.06]], "-1": [["As", -1.35, -1.35, -1.4], ["As", 1.4, -1.35, 1.35], ["As", -1.35, 1.4, 1.35], ["As", 1.37, 1.36, -1.37], ["Ga", -2.79, 0.06, 2.8], ["Ga", -2.79, -2.8, -0.06], ["Ga", 0.06, -2.8, 2.8], ["Ga", -2.79, 0.01, -2.84], ["Ga", 0.01, -2.8, -2.84], ["Ga", 2.84, -2.79, 0.0], ["Ga", -2.79, 2.84, -0.01], ["Ga", 2.84, 0.01, 2.8], ["Ga", 0.01, 2.84, 2.8], ["Ga", 0.05, 2.82, -2.82], ["Ga", 2.83, 2.82, -0.04], ["Ga", 2.83, 0.04, -2.83]]}}}, "notes": {"on all the methods": ["Charges from +2 to −2 were calculated, in a supercell of 64 atoms whose images lie 11.3 Å apart. There, at one mean-value k-point, away from Γ, VASP relaxed 60 defect structures with PBEsol, and then, with r²SCAN, the best at each charge that the defect held. A relaxation stops, often at its first step in the second functional, once it is predicted to gain under 4 meV more in the first or 8 meV in the second (16 after its first step), and that gain is counted. One that runs out of steps may have up to 50 meV left. The size correction (after Kumagai and Oba) uses a static permittivity of 13.1. Of the structures in PBEsol, 36 began from random distortions, at charges of +2, +1, 0, −1 and −2. Where PBEsol left other forms near the best there, the lowest few were relaxed in r²SCAN too. That stage found no clearly lower state that is counted.", "An electron that might trap itself beside it wasn't sought.", "Only the nearest neighbours are listed, so longer bonds may be left out.", "Every value leaves out spin–orbit coupling, which in r²SCAN narrows the host's gap by 0.10 eV (10%).", "The host was relaxed with its symmetry kept. On a coarser k-mesh that both codes took, VASP's gap with the supercell's PAW files differs from our DFT code's in HSE06 by −0.015 eV (−1.0%), and in DD-RSH-CAM by −0.066 eV (−3.8%). The conduction-band bottom is set by our DFT code's gap, so depths below it from VASP's cells would change by as much against VASP's own.", "DD-RSH-CAM's share of exact exchange comes from the electronic permittivity in r²SCAN, and wasn't made self-consistent. Fitted to the screening in the random-phase approximation on r²SCAN's bands, its inverse range is 1.20 Å⁻¹.", "The search can still miss a lower structure. In 91 settled defects of a random sample, twelve further random starting structures at each charge that they held lowered the least energy at some Fermi level by over 0.1 eV in 11, in r²SCAN's first supercell. The median of those falls was 0.4 eV (17% of the gap), and the largest 1.9 eV. Counting unstable charges too, 27 of 424 states fell by over 0.1 eV. This record's values include no such further random structures.", "To scale any error here, 0.1 eV is 6.7% of this crystal's gap in HSE06. The tests and other runs of ours that the methods' notes cite mostly used earlier builds of the programs."], "on r²SCAN": ["Aligned by the mean electrostatic potential, HSE06's valence-band top lies 0.17 eV below r²SCAN's, and its conduction-band bottom 0.25 eV above r²SCAN's, whose gap is 1.06 eV with the supercell's settings. Unless it is said below, a deep level stays put while those edges move, so its depth changes by that edge's shift.", "With r²SCAN, VASP also relaxed the states that are stable or nearly so in a larger supercell, of 128 atoms whose images lie 16.0 Å apart, and corrected them likewise. That changed their energies by +0.10 eV at +2, +0.20 eV at +1, −0.02 eV at 0, 0.00 eV at −1 and +0.14 eV at −2. In that cell they and the perfect crystal were last relaxed with four k-points in place of one, which by itself changed their energies by up to 0.07 eV, except that a state with a trapped or a widely spread carrier kept one, and takes that change from a state without it. The results include those changes, while the structures and the relaxation that follows a capture are the first cell's. Any other charge takes the change of the nearest one that was repeated. Counting from the valence-band top, the first cell alone gave (0/−1) at 0.19 eV.", "At a charge of 0 the hole has a wide orbital made of the band's own states, so that hole's energy is counted from the valence-band top, and moves with it from r²SCAN to HSE06.", "At a charge of 0, with two unpaired electrons and 85% of the atoms' spin on one Co, it has 4 As at 2.35 Å, where Al had 4 As at 2.45 Å. At a charge of −1, with three unpaired electrons and 86% of the atoms' spin on one Co, it has 4 As at 2.37 Å, where Al had 4 As at 2.45 Å.", "These energies put the crystal 2 meV per atom above its competing phases of other formulas, which is within the functional's error, so it is taken as level with them, which narrows the chemical potentials' range or fixes them.", "The following capture's numbers are only for information, and aren't settled, since a carrier has a wide orbital, which so small a cell confines. At a charge of 0 the defect can capture an electron from the conduction-band bottom, which frees 1.27 eV. The atoms then move, by 1.1 amu^½ Å in mass-weighted distance, and give 0.09 eV to phonons, so the emission peaks at 1.18 eV. They relax too little within the cell for the phonons' energy to be told from noise, but by a classical estimate the band is 0.16 eV wide at half its height at 300 K. As it came, that energy is 27 meV, for a Huang–Rhys factor of 3.4, which is only for information. The two states' parabolas cross 3.7 eV up, which is the classical barrier to capture without light. Any error in HSE06's gap passes into these energies.", "Where Co has a partly filled d or f shell, its levels are less sure, since r²SCAN misplaces such a shell.", "These numbers aren't settled, and are only for information. With the Fermi level at the valence-band top, the formation energy came out at 1.80 eV at a charge of +2.", "With the Fermi level at the valence-band top, the formation energy is 1.66 eV at a charge of +1. By these runs that charge is never stable, and in a larger cell the defect may not keep it.", "The chemical potentials rest on energies at 0 K in r²SCAN, by our DFT code, of the elements, the host and any competing phases, each relaxed within its symmetry and searched for lower magnetic states in small cells. Those phases were picked from lists of known and predicted crystals by earlier calculations and learned potentials' estimates, so one may have been missed. Unmeasured cells that seem to be only the host with a little of the guest weren't counted."], "on HSE06": ["Our DFT code then relaxed the perfect cell and six of the defect's structures in HSE06, on the same lattice. The perfect cell's atoms hardly moved. The valence-band top and the gap of 1.48 eV are HSE06's by our DFT code for the crystal's own cell, whose atoms were relaxed likewise, but on a k-mesh and with its symmetry kept. That hardly changed the gap.", "A carrier is widely spread in the hybrid. In so small a cell such a hole's exchange with itself and the size correction tend to make its level too deep, and it may really be shallow.", "At each structure's end our DFT code searched for a lower electronic state, with the net spin free. The atoms were held in that search, so it can miss a state that is lower only once they have moved. At a charge of +2 it found a state 0.54 eV lower, with a net moment of 2.0 μB, which isn't counted, since a carrier is in a band or a wide orbital there, which gains too much by exchange with itself in so small a cell.", "With r²SCAN, VASP also relaxed the states that are stable or nearly so in a larger supercell, of 128 atoms whose images lie 16.0 Å apart, and corrected them likewise. That changed their energies by +0.10 eV at +2, +0.20 eV at +1, −0.02 eV at 0, 0.00 eV at −1 and +0.14 eV at −2. In that cell they and the perfect crystal were last relaxed with four k-points in place of one, which by itself changed their energies by up to 0.07 eV, except that a state with a trapped or a widely spread carrier kept one, and takes that change from a state without it. HSE06 wasn't run in that cell, and its energies at those charges are given the same changes. Any other charge takes the change of the nearest one that was repeated.", "As the Fermi level rises through the gap, the defect's charge goes from 0 to −1. (0/−1) lies 0.18 eV above the valence-band top and 1.30 eV below the conduction-band bottom. No positive state was found to be stable in the gap (though the crossing (+1/0) lies only 0.26 eV inside the valence band).", "Counting from the valence-band top, the study from r²SCAN's energies, in the same gap, has (0/−1) at 0.21 eV.", "At a charge of 0, with two unpaired electrons and 80% of the atoms' spin on one Co, it has 4 As at 2.40 Å, where Al had 4 As at 2.45 Å. At a charge of −1, with three unpaired electrons and 84% of the atoms' spin on one Co, it has 4 As at 2.41 Å, where Al had 4 As at 2.45 Å.", "The defect's own relaxation in HSE06 gained 0.01 eV at +2, 0.07 eV at +1, 0.10 eV at 0, 0.06 eV at −1 and 0.05 eV at −2. At a charge of 0 a carrier has a wide orbital, which in so small a cell gains up to 0.09 eV too much by exchange with itself, so it may be bound that much less.", "The following capture's numbers are only for information, and aren't settled, since a carrier has a wide orbital, which so small a cell confines. At a charge of 0 the defect can capture an electron from the conduction-band bottom, which frees 1.30 eV. The atoms then move, by 1.0 amu^½ Å in mass-weighted distance, and give 0.07 eV to phonons, so the emission peaks at 1.24 eV. They relax too little within the cell for the phonons' energy to be told from noise, but by a classical estimate the band is 0.14 eV wide at half its height at 300 K. As it came, that energy is 29 meV, for a Huang–Rhys factor of 2.3, which is only for information. The two states' parabolas cross 5.8 eV up, which is the classical barrier to capture without light. Any error in HSE06's gap passes into these energies.", "Where Co has a partly filled d or f shell, its levels are less sure, since its starting structures and spins come from semilocal functionals, and a hybrid too can misplace such a shell."], "on DD-RSH-CAM": ["Our DFT code then relaxed the perfect cell and six of the defect's structures in DD-RSH-CAM, on the same lattice. The perfect cell's atoms moved by up to 0.01 Å, which gained 0.00 eV, and the defect's structures were given the same moves beforehand. The valence-band top and the gap of 1.71 eV are DD-RSH-CAM's by our DFT code for the crystal's own cell, whose atoms were relaxed likewise, but on a k-mesh and with its symmetry kept. That hardly changed the gap. DD-RSH-CAM's share of exact exchange falls from 100% at short range to 9% at long range, which is the inverse of the crystal's electronic permittivity, and is half way between at 0.4 Å.", "At each structure's end our DFT code searched for a lower electronic state, with the net spin free. The atoms were held in that search, so it can miss a state that is lower only once they have moved. At a charge of 0 it found a state 3.01 eV lower, with a net moment of 2.0 μB, which isn't counted, since a carrier is in a band or a wide orbital there, which gains too much by exchange with itself in so small a cell. At a charge of −2 it found a state 0.35 eV lower, with a net moment of 2.0 μB, which isn't counted, since a carrier is in a band or a wide orbital there, which gains too much by exchange with itself in so small a cell.", "With r²SCAN, VASP also relaxed the states that are stable or nearly so in a larger supercell, of 128 atoms whose images lie 16.0 Å apart, and corrected them likewise. That changed their energies by +0.10 eV at +2, +0.20 eV at +1, −0.02 eV at 0, 0.00 eV at −1 and +0.14 eV at −2. In that cell they and the perfect crystal were last relaxed with four k-points in place of one, which by itself changed their energies by up to 0.07 eV, except that a state with a trapped or a widely spread carrier kept one, and takes that change from a state without it. DD-RSH-CAM wasn't run in that cell, and its energies at those charges are given the same changes. Any other charge takes the change of the nearest one that was repeated.", "As the Fermi level rises through the gap, the defect's charge goes from 0 to −1. (0/−1) isn't settled: at a charge of 0, a further hole may well be held like the one before it, but this method can't show by how much. It isn't known whether the defect can turn positive.", "Counting from the valence-band top, the study from r²SCAN's energies, in HSE06's gap of 1.5 eV, has (0/−1) at 0.21 eV. That puts (0/−1) 1.27 eV below HSE06's conduction-band bottom.", "At a charge of −1, with three unpaired electrons and 93% of the atoms' spin on one Co, it has 4 As at 2.46 Å, where Al had 4 As at 2.44 Å.", "In DD-RSH-CAM some of the charge is in a band at a charge of +2 and +1, so those are left out.", "The defect's own relaxation in DD-RSH-CAM gained 0.27 eV at 0, 0.24 eV at −1 and 0.15 eV at −2.", "Where Co has a partly filled d or f shell, its levels are less sure, since its starting structures and spins come from semilocal functionals, and a hybrid too can misplace such a shell.", "These further numbers aren't settled. Another state at a charge of 0 isn't counted, since some of the charge is in a band. If it is counted, then by DD-RSH-CAM's own states, at +2, +1, 0, −1 and −2, (0/−1) lies 0.20 eV above the valence-band top. The energy of so spread a hole depends on the cell. At its one k-point, the perfect crystal's highest filled level lies 0.22 eV below the valence-band top, and the hole gains up to 0.15 eV by exchange with itself."]}, "run_times": ["HSE06 single point, with a search for lower states, in our DFT code, 2 runs (64 atoms): 649 to 769 s each on 8 vCPUs (Intel Xeon).", "HSE06 relaxation, with a search for lower states, in our DFT code, 7 runs (64 atoms): 321 to 6,172 s each on 8 vCPUs (AMD EPYC, Intel Xeon).", "HSE06 band edges of the host in our DFT code, 2 runs (16 atoms): 48 to 56 s each on 16 vCPUs (Intel Xeon).", "HSE06 relaxation of the host's own cell in our DFT code (16 atoms): 37 s on 16 vCPUs (Intel Xeon).", "DD-RSH-CAM single point, with a search for lower states, in our DFT code (64 atoms): 719 s on 8 vCPUs (Intel Xeon).", "DD-RSH-CAM relaxation, with a search for lower states, in our DFT code, 7 runs (64 atoms): 286 to 12,476 s each on 8 vCPUs (AMD EPYC, Intel Xeon).", "DD-RSH-CAM band edges of the host in our DFT code, 2 runs (16 atoms): 64 to 87 s each on 16 vCPUs (AMD EPYC, Intel Xeon).", "DD-RSH-CAM relaxation of the host's own cell in our DFT code (16 atoms): 61 s on 8 vCPUs (AMD EPYC).", "HSE06 single point of a reference in our DFT code, 2 runs (1 to 2 atoms): 7 to 239 s each on 8 vCPUs (AMD EPYC).", "r²SCAN single point, with a search for lower states, in our DFT code, 3 runs (64 atoms): 186 to 343 s each on 8 vCPUs (AMD EPYC, Intel Xeon).", "r²SCAN single point of a reference in our DFT code, 2 runs (1 to 2 atoms): 3 to 28 s each on 8 vCPUs (AMD EPYC)."]}